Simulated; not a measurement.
{"material": "amorphous Mo₅₈Cu₂₃Zr₁₉", "nominal_atomic_percent": {"Cu": 23.0, "Mo": 58.0, "Zr": 19.0}, "how_its_cells_were_made": "The learned potential PET-MAD-S 1.6 cooled 6 melts of about 100 atoms (starting temperature 1900 to 2200 K) at 15 to 17 K/ps, with its pressure corrected to DFT's, to 45% of their starting temperature, and then to 300 K in a few ps. VASP, in r²SCAN at one k-point, without spin, then relaxed each glass's atoms and volume at 0 K. So fast a quench leaves more disorder than a real glass has, and the composition may really crystallise or unmix.", "cells": 6, "density": {"method": "The volume that VASP's r²SCAN gave after the learned potential's quench.", "known_error": "Against 31 measured amorphous metals it was 3% high on average, and its root-mean-square error in a change was 9%.", "g_per_cm3": 8.9}, "resistivity": {"method": "Calculated by the Kubo–Greenwood formula, in r²SCAN without spin, by our plane-wave PAW DFT code, at 500 eV on a shifted 3×3×3 mesh. The formula's delta function is broadened to a half-width of 0.1 eV at 1/e of its height. The cells' conductivities are averaged over the axes and then over the cells. The structure is VASP's relaxed one, with no thermal motion, so the temperature enters only by the Fermi function. Spin–orbit coupling, localisation beyond the cell, and a real sample's impurities, voids and surfaces are left out.", "known_error": "It narrowly missed our bar on 93 measured amorphous metals with under 40% of Mn, Fe and Co. It was about 10% low on average, and the root-mean-square error of the logarithm was 26% (32% among films), against 53% for one constant. By a split made afterwards, the 71 that are based on transition metals give 21% against 28%, with 83% of clearly different pairs in the right order, where our bar is 85%. All ten that measure over 300 µΩ cm came out at 0.4 to 0.7 of that. Only one of the 93 held nitrogen, and none was a boride or phosphide of an early transition metal.", "numerical_tests": "In tests on other cells, a 4×4×4 mesh moved seven resistivities by −2 to +7%. In PBEsol, 200 atoms moved three glasses' by about 1%, and raised a better conductor's by 19%. Our own sum on VASP's matrix elements agreed within 3% in three cells, in r²SCAN and PBEsol.", "cautions": ["Some of these results are doubtful; see the notes after them."], "at_300_k_microohm_cm": 132.0, "its_standard_error_over_the_cells": 2.0, "by_cell_microohm_cm": {"1": 126.0, "2": 128.0, "3": 131.0, "4": 131.0, "5": 141.0, "6": 138.0}, "at_other_broadenings_microohm_cm": {"0.05 eV": 135.0, "0.2 eV": 128.0, "0.4 eV": 123.0}, "notes_on_the_results": {"cautions": ["In cell 6, the program found no broadening at which the conductivity is level at 300 K.", "Among the checked alloys that were calculated at 100 to 200 µΩ cm, one constant did as well as this method (22%), so a small difference from another such alloy may not be real."]}}, "thermal_conductivity": {"method": "The electrons' part is from the same Kubo–Greenwood sums, in r²SCAN without spin, by our plane-wave PAW DFT code. The vibrations' part is by the harmonic theory of Allen and Feldman, in r²SCAN without spin, by our plane-wave PAW DFT code. That relaxed the atoms of cells 1 and 2 again, and found the force constants by perturbation theory, at 500 eV and Γ with the levels smeared by 0.2 eV. They were interpolated to 4×4×4 wavevectors, and the theory's delta function was given a standard deviation of 0.52 to 0.54 meV. The structure is frozen at every temperature. Anharmonicity and the long free paths of sound waves are left out.", "known_error": "It failed our check on 17 totals from laboratories, with a root-mean-square error of the logarithm of 44%, against 42% for a guess from one resistivity for all. Without one paper's three Fe–Sn films, whose values are indirect, those are 27 and 39%. By a split made afterwards, the seven non-magnetic ones, all bulk glasses of Zr or Pd, give 9 and 15%, but are too few to judge by. The electrons' part has the resistivity's error. In five non-magnetic glasses the vibrations' part was 0.4 to 0.8 of what the measured total leaves after the Wiedemann–Franz law. Only room temperature was compared.", "total_at_300_k_w_per_m_k": 6.31, "electrons_part_at_300_k_w_per_m_k": 5.58, "their_lorenz_number_v2_per_k2": 2.46e-08, "vibrations_part_at_300_k_w_per_m_k": 0.73, "total_by_temperature_w_per_m_k": {"100 K": 2.41, "150 K": 3.43, "200 K": 4.4, "250 K": 5.36, "300 K": 6.31, "400 K": 8.22, "500 K": 10.2, "600 K": 12.1}}, "thermopower": {"method": "The same Kubo–Greenwood sums, in r²SCAN without spin, by our plane-wave PAW DFT code.", "known_error": "It isn't converged in the mesh or the broadening, and halving or doubling that flipped its sign in about a third of 270 alloys. In three papers' nine glasses, eight of them based on Ca or Ga, its sign was right, and its root-mean-square error was 4 µV/K, against 6 for guessing zero. It didn't follow their changes with composition.", "at_300_k_microvolt_per_k": 2.9, "its_standard_error_over_the_cells": 2.0, "at_other_broadenings_microvolt_per_k": {"0.05 eV": 6.9, "0.2 eV": 2.0}}, "density_of_states": {"method": "Our sums over the same levels, in r²SCAN without spin, by our plane-wave PAW DFT code, each broadened by exp(−x²/s²) with s = 0.15 eV, and counting both spins.", "known_error": "It wasn't checked against measurements. A measured Sommerfeld coefficient is larger than the bare one, by the electrons' coupling to vibrations and spins.", "at_the_fermi_level_per_ev_and_atom": 0.77, "bare_sommerfeld_coefficient_mj_per_k2_and_mole_of_atoms": 1.8, "by_depth_below_the_fermi_level_per_ev_and_atom": {"0.5 eV": 0.93, "1 eV": 1.02, "1.5 eV": 1.14, "2 eV": 1.22, "2.5 eV": 1.4, "3 eV": 1.66, "3.5 eV": 1.76, "4 eV": 1.72, "4.5 eV": 1.37, "5 eV": 0.43, "5.5 eV": 0.2, "6 eV": 0.13, "6.5 eV": 0.09, "7 eV": 0.05, "7.5 eV": 0.05, "8 eV": 0.0}}, "thermodynamics": {"method": "Our harmonic sums over the modes of cells 1 and 2, in r²SCAN without spin, by our plane-wave PAW DFT code, at constant volume and with no part for electrons or spins.", "known_error": "They weren't checked against measurements. They leave out anharmonicity, expansion, the glass transition and the configurational entropy.", "heat_capacity_j_per_g_k": {"100 K": 0.187, "150 K": 0.232, "200 K": 0.253, "250 K": 0.264, "300 K": 0.27, "400 K": 0.276, "500 K": 0.279, "600 K": 0.281}, "vibrational_entropy_at_300_k_j_per_k_and_mole_of_atoms": 34.9, "zero_point_energy_mev_per_atom": 29.5}, "run_times": ["r²SCAN ground state and Kubo–Greenwood sums in our DFT code, 6 runs (98 to 102 atoms): 334 to 421 s each on 16 vCPUs (AMD EPYC).", "r²SCAN relaxation, perturbation theory and Allen–Feldman sums in our DFT code, 2 runs (98 to 102 atoms): 966 to 1,072 s each on 16 vCPUs (AMD EPYC)."]}